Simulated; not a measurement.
{"formula": "RbCl", "space_group": "Pm-3m", "property": "phonon spectrum", "method": {"name": "harmonic phonons by finite displacements in r²SCAN+rVV10", "program": "The DFT code for the forces and phonopy 4.13 for the interpolation, with our own scripts for the force constants and sums", "known_error": "In our tests of r²SCAN on insulators without moments, the highest optical frequency at Γ, without any longitudinal shift, was typically 1.3% from the measured one (91 crystals) and the entropy at 298 K 1.2% (62), with nine in ten within about 6 and 4%, but one soft polar mode was 30% too low."}, "notes": ["The force constants are from frozen waves at 20 distinct wavevectors, on a superlattice that is at least 23 Å across.", "The LO–TO splitting is from Born charges and ε∞ found by perturbation theory with r²SCAN.", "The optical frequencies at Γ are without the shift of the longitudinal modes.", "The sums over the modes are given whether or not the crystal survives to each temperature, and leave out anharmonicity and thermal expansion.", "An instability between the calculated wavevectors could be missed, as could a weak one to a uniform strain.", "The Debye temperature is that of a Debye spectrum with the same mean frequency, and can lie far from the usual one, which rests on the sound waves.", "The dispersion's lines are in the reciprocal axes of the conventional cell, and run from Γ up to the wave that doubles the primitive cell. A point with * is interpolated, which is least sure for the lowest branches, and can make a real mode imaginary. At ζ = 0 the longitudinal modes have their shift for that direction.", "The remaining notes are on the crystal's structure and ground state.", "The gap of a halide in r²SCAN+rVV10 is typically 25 to 35% too narrow, by our tests."], "structure": {"cell": {"a": 3.886}, "sites": [["Rb", "1a", 0, 0, 0], ["Cl", "1b", 0.5, 0.5, 0.5]], "relaxed_in": "r²SCAN+rVV10", "starting_structure": "a calculated one from the Materials Project"}, "values": {"has_imaginary_modes": false, "highest_frequency_cm-1": 181, "optical_frequencies_at_gamma_cm-1": [116, 116, 116], "highest_longitudinal_frequency_at_gamma_cm-1": 181, "frequencies_at_zone_boundary_cm-1": {"M": [55, 79, 79, 92, 146, 146], "X": [59, 59, 100, 100, 111, 165], "R": [84, 84, 84, 142, 142, 142]}, "dispersion_cm-1": {"(ζ, 0, 0)": {"ζ = 0": [0, 0, 0, 116, 116, 181], "ζ = 1/8*": [20, 20, 39, 115, 115, 179], "ζ = 1/4*": [38, 38, 74, 110, 110, 175], "ζ = 3/8*": [53, 53, 100, 104, 104, 169], "ζ = 1/2": [59, 59, 100, 100, 111, 165]}, "(ζ, ζ, 0)": {"ζ = 0": [0, 0, 0, 116, 116, 181], "ζ = 1/8*": [27, 34, 51, 113, 121, 172], "ζ = 1/4*": [47, 59, 86, 104, 132, 154], "ζ = 3/8*": [55, 74, 89, 95, 142, 146], "ζ = 1/2": [55, 79, 79, 92, 146, 146]}, "(ζ, ζ, ζ)": {"ζ = 0": [0, 0, 0, 116, 116, 181], "ζ = 1/8*": [38, 38, 58, 120, 120, 166], "ζ = 1/4*": [66, 66, 86, 129, 129, 142], "ζ = 3/8*": [80, 80, 82, 138, 138, 140], "ζ = 1/2": [84, 84, 84, 142, 142, 142]}}, "density_of_states": {"bin_width_cm-1": 10, "percent_of_modes": [0, 0, 1, 1, 3, 10, 9, 10, 10, 7, 8, 8, 7, 7, 10, 5, 3, 1, 0]}, "mean_frequency_cm-1": 101, "mean_frequency_by_element_cm-1": {"Rb": 76, "Cl": 125}, "debye_temperature_of_the_mean_frequency_K": 193, "widest_gap_cm-1": 0, "zero_point_energy_meV_per_atom": 18.7, "vibrational_free_energy_meV_per_atom": {"50 K": 17, "100 K": 10, "200 K": -19, "298 K": -60, "600 K": -231, "1000 K": -518}, "vibrational_entropy_J_per_K_mol_atoms": {"50 K": 7.7, "100 K": 19.8, "200 K": 35.4, "298 K": 45.0, "600 K": 62.3, "1000 K": 75.0}, "isochoric_heat_capacity_J_per_K_mol_atoms": {"50 K": 13.3, "100 K": 20.7, "200 K": 23.8, "298 K": 24.4, "600 K": 24.8, "1000 K": 24.9}, "isochoric_specific_heat_at_298_K_J_per_g_K": 0.404, "mean_on_site_force_constant_N_per_m": {"Rb": 32, "Cl": 34}, "rms_displacement_along_one_axis_at_298_K_Å": {"Rb": 0.144, "Cl": 0.138}, "rms_displacement_along_one_axis_at_0_K_Å": {"Rb": 0.054, "Cl": 0.064}}, "measured": ["Measured on RbCl (Fm-3m): Debye temperature 165 K (calorimetric, limit T to 0 K).", "Measured on RbCl (rocksalt, Fm-3m): Debye temperature 168 K (calorimetric, low-temperature limit).", "Measured on RbCl (Fm-3m): Debye temperature 165 K (calorimetric, low-temperature limit).", "Measured on RbCl (Fm-3m): heat capacity 51.2 J/(mol K), or 25.6 J/(K·mol of atoms) (298 K).", "Measured on RbCl (Fm-3m): heat capacity 52.3 J/(mol K) (298.15 K).", "Measured on RbCl (Fm-3m): heat capacity 52.3 J/(mol K), or 26.1 J/(K·mol of atoms) (298.15 K).", "Measured on RbCl (Fm-3m): highest zone-centre phonon 118 cm⁻¹ (film, far-infrared transmission).", "Measured on RbCl (B1, Fm-3m): standard entropy 95.9 J/(mol K) (298.15 K).", "Measured on RbCl (Fm-3m): standard entropy 95.9 J/(mol K), or 47.95 J/(K·mol of atoms) (298.15 K, evaluated compilation).", "Measured on RbCl (cubic, Fm-3m): standard entropy 96 J/(mol K) (298 K).", "Measured on RbCl (NaCl structure, Fm-3m): zone-centre LO phonon 173 cm⁻¹ (80 K, inelastic neutron scattering).", "Measured on RbCl (Fm-3m): zone-centre LO phonon 171 cm⁻¹ (at 77 or 295 K).", "Measured on RbCl (Fm-3m): zone-centre LO phonon 173 cm⁻¹ (infrared reflectivity oscillator fit)."], "ground_state": {"method": "r²SCAN+rVV10", "program": "dft", "energy_above_hull_meV_per_atom": 0, "magnetic_order": "none"}, "notes_on_the_results": {"notes": ["The zone's boundary is listed only where a wave doubles the cell. The softest mode there has 100% of its kinetic energy on Rb. Rb moves furthest.", "The spectrum has no gap wider than 6 cm⁻¹."]}, "run_times": {"this_property": ["r²SCAN+rVV10 single point, 29 runs: from 5 s (2 atoms, 6×6×6 k-mesh) to 25 s (12 atoms, 36 k-points) on 4 vCPUs (Intel Xeon), summing to 8.4 min.", "r²SCAN DFPT permittivity and Born charges with their ground state (2 atoms, 256 k-points, further k-points of its own for the field's response): 7 s on 4 vCPUs (Intel Xeon).", "phonopy, phonon spectrum and thermal properties from given force constants (2 atoms): 2 s on 4 vCPUs (AMD EPYC).", "phonopy, phonon density of states from given force constants (2 atoms): 6 s on 4 vCPUs (AMD EPYC).", "phonopy, phonon dispersion from given force constants (2 atoms): 2 s on 4 vCPUs (AMD EPYC).", "Together these used 35 vCPU-minutes."]}}